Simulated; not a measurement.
{"material": "Pb", "structure_type": "space group Fm-3m", "space_group": "Fm-3m (225)", "method": "Plane-wave PAW DFT, on a perfect, fully ordered crystal. r²SCAN, PBEsol and RPBE each relaxed it at 0 K within its space group, and searched its primitive cell for a lower electronic or magnetic state. Each keeps its own lattice. The main method is r²SCAN, whose lattice and moments any further method takes, with no such search. Spin–orbit coupling is left out unless it's named. The linearised Boltzmann equation was solved with harmonic phonons and their couplings from density-functional perturbation theory. It leaves out thermal expansion, anharmonicity, defects, and scattering by other electrons or by spins. A mean resistivity is that of the mean conductivity. A mean free path is the Fermi surface's ρλ over the resistivity, unless it's weighted by the current.", "lab_check": "This method passed its lab check on elemental metals. At room temperature the main method differed from the measured phonon-limited resistivities of 7 nonmagnetic cubic metals by 8% on average (6 too low), and gave no value for one hexagonal one. In the one magnet, whose scattering by spins it leaves out, it was 55% too low. It differed from less certain values for Ru by 13% on average (all too low).", "conventional_cell_by_method": {"r²SCAN": {"a_A": 4.9944}, "PBEsol": {"a_A": 4.9341}, "RPBE": {"a_A": 5.1057}}, "primitive_cell_in_r²SCAN": {"vectors_A": [[0.0, 2.4972, 2.4972], [2.4972, 0.0, 2.4972], [2.4972, 2.4972, 0.0]], "fractional_sites": [["Pb", 0.0, 0.0, 0.0]]}, "doubts": ["Some of these results are doubtful; see the notes after them."], "by_method": {"r²SCAN": {"resistivity_uohm_cm": {"295 K": 17.8, "373 K": 22.6, "673 K": 40.7}, "at_295_K": {"mean_free_path_nm": 4.59, "current_weighted_mean_free_path_nm": 5.26}, "on_the_0_K_Fermi_surface": {"electron_phonon_coupling": 1.62, "transport_coupling": 1.45, "log_mean_phonon_meV": 4.76, "squared_plasma_energy_eV2": 89.2}}, "PBEsol": {"resistivity_uohm_cm": {"295 K": 11.0, "373 K": 13.9, "673 K": 25.2}, "at_295_K": {"mean_free_path_nm": 7.22, "current_weighted_mean_free_path_nm": 8.0}, "on_the_0_K_Fermi_surface": {"electron_phonon_coupling": 1.06, "transport_coupling": 0.884, "log_mean_phonon_meV": 5.52, "squared_plasma_energy_eV2": 90.5}}, "RPBE": {"resistivity_uohm_cm": {"295 K": 15.8, "373 K": 20.0, "673 K": 36.2}, "at_295_K": {"mean_free_path_nm": 5.54, "current_weighted_mean_free_path_nm": 6.23}, "on_the_0_K_Fermi_surface": {"electron_phonon_coupling": 1.25, "transport_coupling": 1.07, "log_mean_phonon_meV": 4.94, "squared_plasma_energy_eV2": 75.1}}}, "no_result_at_295_K": {"r²SCAN with spin–orbit coupling": "Its harmonic phonons have imaginary modes, of up to 1.5i meV, beside which the resistivity has no converged value. With any such modes left out, the bulk's mean came to 43.9 µΩ cm at 295 K, which may be far off."}, "no_result_at_373_K": {"r²SCAN with spin–orbit coupling": "Its harmonic phonons have imaginary modes, of up to 1.5i meV, beside which the resistivity has no converged value. With any such modes left out, the bulk's mean came to 55.5 µΩ cm at 373 K, which may be far off."}, "no_result_at_673_K": {"r²SCAN with spin–orbit coupling": "Its harmonic phonons have imaginary modes, of up to 1.5i meV, beside which the resistivity has no converged value. With any such modes left out, the bulk's mean came to 99.8 µΩ cm at 673 K, which may be far off."}, "mean_resistivity_at_295_K": {"range_across_methods_as_percent_of_their_mean": 46.0, "over_copper's_in_the_same_functional": {"r²SCAN": 10.8, "PBEsol": 6.77, "RPBE": 8.48}}, "convergence_in_r²SCAN_at_295_K": {"meshes": {"electrons": [20, 20, 20], "phonons": [5, 5, 5], "scattering": [20, 20, 20]}, "compared_with": {"electrons": [28, 28, 28], "phonons": [7, 7, 7], "scattering": [28, 28, 28]}, "largest_change_of_the_resistivity_along_an_axis_percent": -0.2}, "notes_on_the_results": {"doubts": ["In r²SCAN and r²SCAN with spin–orbit coupling the program warned that its phonons hadn't converged with their meshes.", "Its lattice has imaginary harmonic phonons at 295 K in r²SCAN with spin–orbit coupling, of up to 1.5i meV. Whether the real crystal keeps this structure wasn't calculated."]}, "run_times": ["r²SCAN relaxation of the crystal, with a search for lower electronic states, in the DFT code (1 atoms): 26 s on 32 vCPUs (Intel Xeon).", "PBEsol relaxation of the crystal, with a search for lower electronic states, in the DFT code (1 atoms): 20 s on 32 vCPUs (Intel Xeon).", "RPBE relaxation of the crystal, with a search for lower electronic states, in the DFT code (1 atoms): 10 s on 32 vCPUs (Intel Xeon).", "r²SCAN phonons and phonon-limited resistivity, in the DFT code, 3 runs (1 atoms): 35 to 46 s each on one H100.", "PBEsol phonons and phonon-limited resistivity, in the DFT code, 2 runs (1 atoms): 22 to 42 s each on one H100.", "RPBE phonons and phonon-limited resistivity, in the DFT code, 2 runs (1 atoms): 24 to 38 s each on one H100.", "r²SCAN with spin–orbit coupling phonons and phonon-limited resistivity, in the DFT code, 2 runs (1 atoms): 34 to 45 s each on one H100."]}